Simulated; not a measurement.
{"formula": "Pb4Fe3O8Br", "space_group": "P4/mmm", "property": "magnetocrystalline anisotropy and orbital moments", "method": {"name": "r²SCAN with spin–orbit coupling, in the projected form, by second variation", "program": "dft", "known_error": "On insulators with first-row d³ or high-spin d⁵ ions in our tests, it missed the measured anisotropy by up to 0.35 meV per magnetic atom. On eight of those in the DFT code, second variation missed by up to 0.13 meV, which was half of that crystal's measured value, and gave the wrong sign for one with a tiny anisotropy. r²SCAN has no unique form for spins that can tilt. On 60 random magnets with small cells, in the DFT code but with older PAW data and coarser k-meshes, the spin–orbit part in its multicollinear form, which we trust less, differed from the projected form's by a median of 21%, and had the other sign for 6. In the projected form, second variation came within 10% of self-consistent runs for 56 of the 58 of those that had both."}, "notes": ["With so heavy an element, second variation can be a third off a self-consistent result.", "None of the insulators with first-row d³ or high-spin d⁵ ions that we set against measurement had a measured anisotropy over 0.3 meV per magnetic atom. Where the calculated one was larger, PBE and r²SCAN have differed by as much as a factor of two or three.", "The anisotropy is for 0 K, and includes the dipolar energy. We haven't tested the orbital moments against measurements.", "The remaining notes are on the crystal's structure and ground state.", "In our tests on oxides, the gap in r²SCAN with a U missed measured ones by 0.5 eV on average, and was about as often too wide as too narrow.", "With spin–orbit coupling a gap in r²SCAN+U is usually too narrow, so it needn't be nearer the real one than the gap without.", "r²SCAN+U can choose the wrong magnetic order, or give one to a crystal that really has none."], "caution": "The crystal's structure or ground state is in some doubt; see the notes after the results.", "values": {"anisotropy_constant_MJ_per_m3": -0.92, "anisotropy_energy_meV_per_magnetic_atom": -0.46, "easy_plane_at_right_angles_to": "c", "direction_is_clear_of_the_known_error": true, "orbital_moments_μB": {"spins along c": {"Fe1": 0.02, "Fe2": 0.017}, "spins along a": {"Fe1": 0.02, "Fe2": 0.022}}}, "structure": {"cell": {"a": 3.933, "c": 15.661}, "sites": [["Pb", "2g", 0, 0, 0.1131], ["Pb", "2g", 0, 0, 0.3704], ["Fe", "1c", 0.5, 0.5, 0], ["Fe", "2h", 0.5, 0.5, 0.2499], ["O", "2f", 0, 0.5, 0], ["O", "2h", 0.5, 0.5, 0.1311], ["O", "4i", 0, 0.5, 0.2811], ["Br", "1d", 0.5, 0.5, 0.5]], "relaxed_in": "r²SCAN+U (U = 2.5 eV on Fe)", "starting_structure": "a calculated one from the Materials Cloud three-dimensional crystals database, as copied in the data set Massive Atomic Diversity"}, "ground_state": {"method": "r²SCAN+U", "program": "dft", "energy_above_hull_meV_per_atom": 22, "magnetic_order": "antiferromagnetic"}, "notes_on_the_results": {"notes": ["In the calculated order, spins are opposed in all of the Fe1–Fe2 pairs at 3.91 Å and in all of the Fe1–Fe1 pairs at 3.93 Å. An element's sites are numbered as they come in the structure. The real crystal's pattern can be another.", "Spin–orbit coupling is added to the collinear state by second variation. In r²SCAN the spin moments within atomic spheres are Fe1 ±3.76, Fe2 ±3.61, O2 ±0.14 μB. This calculation leaves out the U, so its moments and gap differ from the ground state's. Without spin–orbit coupling, and on a rough k-mesh, the gap is about 1.7 eV.", "The spins lie in the plane at right angles to c. Along c they cost 0.46 meV per magnetic atom more, so K = −0.92 MJ/m³.", "In meV per magnetic atom, the energy along a less that along c is made of −0.47 from spin–orbit coupling in second variation and +0.01 from the dipolar fields between the atoms (without a sample's shape). Half the change in each element's spin–orbit energy is Pb −0.17, Fe −0.31, O +0.00, Br +0.01. That splits what two elements cause together equally between them, and would add up to the first part if second order were exact.", "Orbital moments are means over a site's atoms, projected on orthogonalised (Löwdin) atomic orbitals, in second variation, and positive where parallel to the atom's spin.", "The dipolar part is summed over the spin density of the run without spin–orbit coupling. It leaves out each atom's field on itself, taking an atom to be all the points that lie nearest to it.", "In its projected form, r²SCAN sees the spin density only along the direction that is being tested, so a tilt of the spins away from that direction has no exchange field.", "The finest k-mesh has 200 points, with a smearing of 0.05 eV. The directions are compared by their free energies at that smearing. The PAW data and the cutoff, of 594 eV, are the defaults of the DFT code.", "The remaining notes are on the crystal's structure and ground state.", "In rougher runs, whose k-points may differ, another magnetic order has nearly the lowest one's energy, and a gap in r²SCAN+U that is about 0.3 eV narrower.", "The ground state's band edges weren't searched for again with spin–orbit coupling, so its gap with that may be too wide."]}, "run_times": {"this_property": ["r²SCAN single point (32 atoms, 25 k-points, spin-polarised): 23 s on 8 vCPUs (Intel Xeon).", "NumPy and SciPy, dipolar sum over the spin density: 41 s on 8 vCPUs (Intel Xeon).", "r²SCAN single point with force-theorem magnetic anisotropy, continued from the converged state, 2 runs (32 atoms, 25 k-points, spin-polarised): 1.8 min and 4.0 min (200-point k-mesh for the non-self-consistent bands) on 8 vCPUs (Intel Xeon).", "Together these used 55 vCPU-minutes."]}}